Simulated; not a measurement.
{"formula": "Mg5ZnO6", "space_group": "C2/m", "property": "point defect", "of": {"defect": "Mg on Zn's site"}, "method": {"name": "r²SCAN supercell at one k-point, searched from several starting structures in PBEsol, corrected for its size, and set against HSE06's band edges", "program": "VASP 6.6.1, with our DFT code for the band edges and the permittivity, and pydefect 0.10.1 for the correction"}, "notes": ["Charges from +2 to −2 were calculated, in a supercell of 96 atoms whose images lie 10.3 Å apart. There, at one mean-value k-point, away from Γ, VASP relaxed 16 defect structures with PBEsol, and then, with r²SCAN, the best at each charge that the defect held. A relaxation stops, often at its first step in the second functional, once it is predicted to gain under 4 meV more in the first or 8 meV in the second, and that gain is counted. One that runs out of steps may have up to 50 meV left. The size correction (after Kumagai and Oba) uses a static permittivity of 11.3 to 11.4 by axis.", "O₂ is taken as no richer than at 1000 K and 1 bar, and all else is at 0 K.", "An electron that might trap itself beside it wasn't sought. Only the nearest neighbours are listed, so longer bonds may be left out. HSE06 often makes so wide a gap too narrow, by a few tenths of an eV or, in the widest, by over 2 eV, so levels may lie further from one edge or both than is given, and one just inside the true gap may be missed. The edges' error also passes into the formation energies of charged states, and of those with a shallow or localised carrier.", "The remaining notes are on the crystal's structure and ground state.", "The gap in r²SCAN is typically 20 to 30% too narrow, by our tests."], "caution": "Some of these results are doubtful; see the notes after them.", "structure": {"cell": {"a": 5.164, "b": 8.94, "c": 5.163, "beta": 109.51}, "sites": [["Mg", "2a", 0, 0, 0], ["Mg", "4g", 0, 0.3346, 0], ["Mg", "4h", 0, 0.1669, 0.5], ["Zn", "2d", 0, 0.5, 0.5], ["O", "4i", 0.2467, 0, 0.7535], ["O", "8j", 0.2472, 0.1687, 0.2479]], "relaxed_in": "r²SCAN", "starting_structure": "a calculated one from the Alexandria database"}, "values": {"host_band_gap_eV": 5.5, "stable_charges": [0], "transition_levels": [], "formation_energy_with_fermi_level_at_valence_band_top_eV": {"0": -0.27}, "formation_energy_with_fermi_level_in_mid_gap_eV": -0.27, "growth_for_these_energies": {"favours_the_defect": "most", "chemical_potentials_from_elements_at_0_K_eV": {"Mg": -2.67, "Zn": 0.0}, "in_equilibrium_with": ["the phases into which the crystal would decompose, in its place", "solid MgO from the Materials Project", "solid ZnO from the Materials Project"]}}, "ground_state": {"method": "r²SCAN", "program": "our DFT code", "energy_above_hull_meV_per_atom": 15, "magnetic_order": "none"}, "notes_on_the_results": {"notes": ["Its formation energy is below zero at every Fermi level, so either the crystal takes up this defect in bulk, or a competing phase that would limit it isn't listed.", "Aligned by the mean electrostatic potential, HSE06's valence-band top lies 0.93 eV below r²SCAN's, and its conduction-band bottom 0.13 eV above r²SCAN's, whose gap is 4.44 eV with the supercell's settings. Unless it is said below, a deep level stays put while those edges move, so its depth changes by that edge's shift.", "At a charge of 0, it has 6 O at 2.11 Å, where Zn had 6 O at 2.13 Å. At a charge of +1 the defect has the localised hole. 49% of its orbital is on one O, with 12% in all on two more O nearby. The first O's 6 bonds to Mg, of 2.11 Å, lengthen by 0.08 Å.", "These energies put the crystal 15 meV per atom above its competing phases of other formulas, which is within the functional's error, so it is taken as level with them, which narrows the chemical potentials' range or fixes them.", "These further numbers aren't settled. The distortion that traps the hole costs 0.99 eV, so that its light would peak at 4.50 eV.", "A hole traps itself beside it by 0.02 eV, and in the perfect crystal by 0.55 eV, so the defect hardly binds it, and the energy and levels at a charge of +1 aren't counted.", "These numbers aren't settled, and are only for information. With the Fermi level at the valence-band top, the formation energy came out at 1.63 eV at a charge of +2 and −0.28 eV at +1. A localised carrier's energy is from an orbital of the distorted cell without it, and moves with its band edge from r²SCAN to HSE06. Counted from the valence-band top, the runs put the level (+1/0) at 0.02 eV."], "on_the_method": {"known_error": "This sort of defect wasn't checked systematically, but donors' levels deeper than 0.1 eV were 0.4 eV from measured ones on average, and anion vacancies' 0.6 eV; formation energies were 0.5 eV off for Schottky and Frenkel pairs, nearly all in halides, and a like calculation of neutral oxygen vacancies was 0.8 eV off."}}, "run_times": {"this_property": ["Our DFT code, r²SCAN single point (12 atoms, 84 k-points): 6 s on 4 vCPUs (AMD EPYC).", "Our DFT code, HSE06 single point with band energies (12 atoms, 60 k-points, bands at 2 k-points): 35 s on 16 vCPUs (AMD EPYC).", "Our DFT code, r²SCAN single point with band energies (12 atoms, 192 k-points, bands at 4 k-points): 11 s on 4 vCPUs (AMD EPYC).", "Our DFT code, r²SCAN DFPT Γ-point phonons, permittivity and Born charges with their ground state (12 atoms, 84 k-points, further k-points of its own for the field's response): 22 s on 16 vCPUs (AMD EPYC).", "pydefect, finite-size charge corrections, 18 runs: 2 to 3 s each on 4 vCPUs, summing to 37 s.", "Its runs, timed or not, include those on the perfect crystal, and any on an element, but not those behind its hull of competing phases."]}}